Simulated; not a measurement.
{"formula": "Ba2LaF8", "space_group": "I4/mmm", "property": "magnetic ground state among collinear orders", "method": {"name": "r²SCAN", "program": "dft", "known_error": "On oxides and halides that come out as metals without a U in our tests, it told rightly whether a magnet has a net moment or is an antiferromagnet in 25 of 44, and gave moments to 32 of 38 that have no magnetic order. Its competing phases and elements may have used any of our builds. Put on one zero, their energies agreed within 0.13 meV per atom in nine of ten, but about one magnetic run in fifty ended in another state."}, "notes": ["The moments are spins alone, and a site's is that within a sphere whose radius is about 0.4 of its atom's shortest bond.", "A label such as F1 counts that element's sites, in the structure's order.", "r²SCAN can give a metal moments that are too large, or that the real one lacks, and can choose the wrong order."], "caution": "Some of these results are doubtful; see the notes after them.", "structure": {"cell": {"a": 4.148, "c": 19.766}, "sites": [["Ba", "4e", 0, 0, 0.3337], ["La", "2a", 0, 0, 0], ["F", "4d", 0, 0.5, 0.25], ["F", "4e", 0, 0, 0.1555], ["F", "8g", 0, 0.5, 0.0654]], "relaxed_in": "r²SCAN", "starting_structure": "a calculated one from the Alexandria database"}, "values": {"magnetic_order": "ferromagnetic", "kind_of_order_is_decided_in_this_method": true, "net_moment_μB_per_formula_unit": 1.0, "magnetisation_T": 0.069, "site_moments_μB": {"F1": 0.16, "F2": 0.32}, "spin_polarisation_at_fermi_level_percent": -100, "whole_band_gap_of_the_insulating_spin_eV": 6.87, "list_of_orders_from_another_structure_or_filling": [{"order": "parallel spins", "energy_meV_per_magnetic_atom": 0}, {"order": "spins opposed in none of the F2–F2 pairs at 4.14 Å, none at 4.79 Å and all at 6.13 Å", "energy_meV_per_magnetic_atom": 2.4}, {"order": "spins opposed in half of the F2–F2 pairs at 4.14 Å, half at 4.79 Å and none at 6.13 Å", "energy_meV_per_magnetic_atom": 4.9}, {"order": "spins opposed in half of the F2–F2 pairs at 4.14 Å, half at 4.79 Å and all at 6.13 Å", "energy_meV_per_magnetic_atom": 5.7}, {"order": "spins opposed in all of the F2–F2 pairs at 4.14 Å, half at 4.79 Å and none at 6.13 Å", "energy_meV_per_magnetic_atom": 7.8}]}, "ground_state": {"method": "r²SCAN", "program": "dft", "energy_above_hull_meV_per_atom": 54}, "notes_on_the_results": {"notes": ["By their coarse meshes of k-points, the list's energies can be several meV off.", "The runs in the list of orders had another structure, spin state or filling of the orbitals than the ground state, so their energies don't measure the coupling of its spins.", "The polarisation is averaged over about 0.1 eV, and is negative since it favours the minority spin.", "This is the lowest state found from nine collinear starts. The list's distances and energies, per magnetic atom, are from rougher runs with fewer k-points, on the structure to which parallel spins first relaxed. With the two compared states relaxed and with the full k-points, the best other state (spins opposed in half of the pairs at 4.14 Å, half at 4.79 Å and all at 6.13 Å) lies 5.6 meV per magnetic atom higher. The list leaves out further states, from +8.1 up. The atoms that count as magnetic here are 1/4 of the F.", "Parallel spins gain 22 meV per magnetic atom by a distortion that changes the crystal's symmetry, to which an opposed order led, and the comparison allows for that.", "A distortion to a lower symmetry strains the crystal by up to 2.1% and shifts atoms by up to 0.09 Å, which is averaged out in the structure that is given. Before that averaging, F2 has 8 F at 2.59 to 2.91 Å.", "The ground state's Fermi level lies about 0.2 eV below a gap of about 6.1 eV, with 1 hole between them for every 11 atoms. It is a half-metal, with its gap in the majority spin. The crystal's carriers and moments are those of holes in its anions' p bands. A functional without exact exchange spreads such holes too far, and so can a hybrid on the same symmetric structure. A real crystal would probably trap them, on single anions or in bonds between two, and not be a magnetic metal."]}}